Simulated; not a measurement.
{"material": "amorphous SiO₂/largely crystalline HfO₂ with an oxide layer of 50% Ce and 50% Ga", "family": "dipole layers between amorphous silica and largely crystalline hafnia", "design": {"dopant": "Ce", "codopant": "Ga", "share": 50}, "added_cations_1e14_per_cm2": {"Ce": 3.63, "Ga": 3.63}, "method": "Learned potentials made this structure. NEP89 quenched the two films, and PET-MAD relaxed them, and then, with every mass set to 25 u, melted the middle of the stack at 5000 K, held it at 3200 K for 4.5 ps, cooled it to 1400 K in 9 ps and then to 100 K, and relaxed it. r²SCAN at 500 eV (PAW, Γ point, dipole correction) then relaxed it for up to 12 steps, towards 0.12 eV/Å. Atoms tagged 0 stayed where the potentials put them, and those tagged 2 moved as one body. The undoped stacks' and crystalline oxides' values were calculated beforehand in the DFT code, with the same PAW files. A threshold shift is the vacuum step of a blank, which is the same stack with a layer of HfO₂, less this stack's.", "check_against_measurements": "This method missed its check: for six elements, differences between mean shifts were 0.32 V off, where 0.25 was allowed and predicting no change gives 0.44. That supports a large change's direction, and not its size. The other quantities are unchecked. No measured shift was compared for Ce. No measured shift was compared for Ga.", "limits": "There is no silicon channel, gate metal or fixed charge, and the layer was put at the interface by hand. The potentials have no explicit long-range electrostatics. PET-MAD's energies favour large dipoles more than r²SCAN's do, so it probably exaggerates differences between layers. The slab's free faces can set its gap. The melt's height is fixed by an assumed volume for each oxide, which the added thickness mostly repeats.", "note": "This is one small glass. Its step scatters from glass to glass by 0.6 to 1.2 V, depending on the layer, so only the mean of many is a prediction. A state's shares are as the DFT code divides it among the atoms, and another division would give other shares.", "zero_of_the_shifts": "The blank only adds HfO₂ to HfO₂, which should shift nothing, yet its vacuum step lies 0.26 ± 0.05 V from that of the stack with no layer, for an unknown cause. So the zero of these shifts is unsure by about that much, and those from the blank were mostly more negative than the measured ones. This layer's mean shift is negative from the blank and positive from the stack with no layer, so the calculation doesn't show which way it moves a threshold.", "threshold_shift_of_all_cells_V": {"mean": -0.253, "standard_error": 0.059, "cells": 126, "mean_from_the_stack_with_no_layer": 0.024}, "r2SCAN": {"vacuum_step_hafnia_less_silica_eV": -2.002, "slab_gap_eV": 1.423, "highest_filled_state_shares": {"O": 0.93, "Si": 0.05, "Hf": 0.0, "Ce": 0.01, "Ga": 0.01}, "lowest_empty_state_shares": {"O": 0.04, "Si": 0.0, "Hf": 0.0, "Ce": 0.96, "Ga": 0.0}, "threshold_shift_V": 1.228, "largest_force_left_eV_per_angstrom": 0.051, "dopants": {"Ce": {"effective_coordination_number": 4.64, "oxygen_bond_angstrom": 2.22, "share_of_its_oxygens_on_Si": 0.24, "share_of_its_oxygens_on_Hf": 0.65}, "Ga": {"effective_coordination_number": 3.96, "oxygen_bond_angstrom": 1.849, "share_of_its_oxygens_on_Si": 0.56, "share_of_its_oxygens_on_Hf": 0.31}}, "Si_O_Si_bridges": 41, "oxygens_on_one_Si": 14, "O_O_bonds": 0}, "structure_from_the_learned_potentials": {"cell_angstrom": [10.5, 10.5, 29.0], "elements": "O O O O O O Si O O O O Si O Si O O O O O O Si Si O O O Si O O Si Si O O Si O O O Si Si O O O Si O Si O Si O O O O O Si Si Si O O Si Si O Si O Si O Si O O O Si O O O Si O O O Hf O O O Hf Hf Hf O O O Hf Hf O O O O O O O O O O O Hf O O Hf O Hf O Hf O O Hf Hf O O Hf O O Hf Hf Hf O O O O O Hf Hf Hf O O O O O O Hf O O O Hf Hf O O Hf Hf O O Ce Ce O O Ce Ce O O O Ga O Ga O O O O O O Ga Ga O O", "tags": "1000110101101101010001000110101111010011010010111001100011011011001000101211222212112122121222211111122121122121211221122221211112122112111222121111111111111111111111", "positions_angstrom": [[1.228, 6.068, 13.3], [0.661, 9.747, 8.241], [6.392, 0.08, 5.976], [7.056, 6.276, 7.866], [8.002, 2.874, 12.013], [6.834, 4.129, 9.797], [3.548, 4.322, 8.488], [10.086, 1.834, 13.213], [1.014, 5.761, 5.618], [2.518, 8.03, 8.969], [5.051, 7.536, 9.415], [2.032, 4.522, 5.917], [2.128, 4.129, 11.722], [5.985, 8.818, 9.779], [0.21, 8.219, 6.123], [8.583, 2.163, 9.547], [8.786, 9.761, 6.966], [3.503, 5.539, 9.583], [6.623, 9.384, 8.39], [3.448, 2.837, 9.135], [7.683, 5.137, 8.797], [3.566, 7.15, 9.891], [4.848, 4.446, 7.518], [6.923, 8.059, 6.041], [3.56, 4.6, 5.265], [10.121, 6.612, 9.655], [4.166, 4.987, 13.096], [0.083, 6.417, 8.029], [1.921, 9.52, 9.253], [8.781, 2.547, 7.99], [7.155, 8.214, 10.705], [4.232, 2.546, 12.012], [2.63, 9.109, 12.041], [3.287, 7.695, 11.444], [0.452, 0.403, 5.863], [10.088, 4.403, 12.184], [10.4, 6.648, 6.419], [6.131, 1.59, 6.543], [0.818, 5.991, 10.545], [8.3, 7.236, 12.877], [1.228, 3.154, 5.468], [0.97, 5.224, 11.976], [7.602, 1.926, 7.103], [0.953, 1.858, 6.429], [9.714, 7.972, 10.535], [5.069, 4.354, 5.912], [8.74, 5.803, 9.808], [5.062, 9.808, 10.605], [4.982, 4.621, 15.483], [2.431, 1.623, 7.038], [10.278, 2.245, 7.483], [9.292, 3.257, 12.925], [7.351, 2.71, 10.505], [3.51, 1.493, 8.231], [5.62, 2.829, 5.592], [5.017, 1.381, 7.697], [7.549, 7.224, 14.342], [4.685, 5.805, 14.401], [8.871, 6.285, 5.933], [3.32, 3.628, 12.686], [1.591, 9.588, 10.843], [7.275, 6.494, 6.274], [5.962, 6.783, 14.148], [8.479, 8.297, 11.602], [2.263, 4.556, 7.529], [8.531, 4.134, 7.858], [6.249, 1.595, 10.645], [10.399, 9.663, 6.795], [6.222, 5.468, 5.519], [3.064, 0.186, 9.04], [1.854, 8.852, 13.483], [7.186, 9.444, 6.855], [9.502, 3.136, 17.888], [4.146, 10.183, 23.723], [2.384, 0.566, 18.25], [0.68, 1.876, 18.347], [9.382, 2.537, 21.721], [7.642, 7.743, 23.677], [7.648, 10.186, 23.725], [5.893, 3.784, 23.305], [5.938, 4.646, 19.814], [7.645, 1.126, 22.2], [7.722, 6.004, 20.139], [6.064, 8.491, 17.973], [4.144, 2.49, 23.672], [0.672, 7.21, 17.975], [4.148, 6.37, 22.199], [9.395, 0.006, 21.911], [9.564, 0.557, 18.188], [4.143, 4.934, 23.731], [9.194, 8.432, 17.721], [2.388, 2.53, 21.72], [0.648, 4.93, 23.735], [9.39, 7.784, 21.72], [5.897, 0.007, 21.908], [7.225, 3.268, 16.696], [0.647, 5.939, 20.0], [8.539, 9.772, 12.314], [2.327, 4.628, 19.663], [7.707, 0.744, 20.025], [0.548, 8.669, 19.555], [5.898, 9.036, 23.297], [5.891, 2.534, 21.717], [7.631, 7.228, 18.473], [7.643, 4.935, 23.735], [9.387, 4.493, 19.63], [1.14, 1.838, 16.183], [0.638, 2.488, 23.676], [9.392, 3.785, 23.31], [5.93, 9.909, 19.63], [5.897, 5.255, 21.915], [6.055, 5.851, 18.204], [7.645, 6.374, 22.205], [4.151, 0.689, 20.137], [7.692, 8.743, 14.968], [2.399, 9.032, 23.298], [0.649, 6.368, 22.202], [7.811, 1.76, 18.008], [0.596, 3.427, 19.808], [2.404, 7.779, 21.713], [7.638, 2.492, 23.678], [4.152, 7.741, 23.671], [9.397, 5.258, 21.923], [2.384, 9.683, 19.712], [4.145, 1.121, 22.198], [9.418, 9.832, 19.774], [2.292, 5.748, 17.973], [0.444, 4.577, 15.984], [0.658, 0.684, 20.134], [0.654, 7.738, 23.669], [4.364, 3.489, 19.467], [2.397, 5.252, 21.912], [9.396, 9.037, 23.303], [7.685, 8.728, 19.854], [7.542, 3.492, 19.481], [0.646, 10.179, 23.728], [8.937, 4.487, 16.161], [4.012, 1.827, 18.365], [4.219, 8.761, 19.736], [2.393, 0.004, 21.909], [0.644, 1.12, 22.202], [2.394, 3.784, 23.305], [4.077, 5.942, 20.073], [5.898, 7.783, 21.713], [2.38, 3.94, 15.99], [1.226, 0.821, 14.332], [8.156, 6.211, 15.477], [9.27, 5.803, 18.037], [7.989, 0.598, 13.894], [4.204, 7.226, 18.069], [2.332, 3.161, 18.142], [0.786, 7.481, 16.056], [6.328, 1.726, 14.282], [8.888, 9.51, 16.248], [5.876, 0.913, 18.234], [4.726, 0.898, 11.437], [4.255, 2.346, 16.463], [2.554, 2.964, 14.025], [3.43, 10.464, 12.494], [8.733, 3.622, 14.398], [7.9, 0.595, 16.306], [3.434, 6.607, 15.147], [5.772, 2.928, 15.561], [1.748, 7.301, 14.51], [10.098, 10.211, 15.014], [2.415, 8.361, 18.048]]}, "structure_after_r2SCAN": {"cell_angstrom": [10.5, 10.5, 29.0], "elements": "O O O O O O Si O O O O Si O Si O O O O O O Si Si O O O Si O O Si Si O O Si O O O Si Si O O O Si O Si O Si O O O O O Si Si Si O O Si Si O Si O Si O Si O O O Si O O O Si O O O Hf O O O Hf Hf Hf O O O Hf Hf O O O O O O O O O O O Hf O O Hf O Hf O Hf O O Hf Hf O O Hf O O Hf Hf Hf O O O O O Hf Hf Hf O O O O O O Hf O O O Hf Hf O O Hf Hf O O Ce Ce O O Ce Ce O O O Ga O Ga O O O O O O Ga Ga O O", "tags": "1000110101101101010001000110101111010011010010111001100011011011001000101211222212112122121222211111122121122121211221122221211112122112111222121111111111111111111111", "positions_angstrom": [[1.453, 5.816, 13.138], [0.661, 9.747, 8.241], [6.392, 0.08, 5.976], [7.056, 6.276, 7.866], [8.028, 2.852, 11.915], [6.82, 4.089, 9.764], [3.548, 4.322, 8.488], [10.209, 1.687, 12.82], [1.014, 5.761, 5.618], [2.523, 8.024, 8.89], [5.042, 7.522, 9.24], [2.032, 4.522, 5.917], [2.24, 4.018, 11.389], [6.018, 8.716, 9.726], [0.21, 8.219, 6.123], [8.65, 2.155, 9.536], [8.786, 9.761, 6.966], [3.523, 5.532, 9.567], [6.623, 9.384, 8.39], [3.448, 2.837, 9.135], [7.683, 5.137, 8.797], [3.587, 7.138, 9.772], [4.848, 4.446, 7.518], [6.923, 8.059, 6.041], [3.56, 4.6, 5.265], [10.142, 6.565, 9.596], [4.25, 4.935, 12.81], [0.083, 6.417, 8.029], [1.932, 9.508, 9.206], [8.781, 2.547, 7.99], [7.152, 7.97, 10.601], [4.43, 2.532, 11.735], [2.762, 9.062, 11.91], [3.386, 7.652, 11.338], [0.452, 0.403, 5.863], [10.225, 4.278, 11.911], [10.4, 6.648, 6.419], [6.131, 1.59, 6.543], [0.894, 6.028, 10.46], [8.519, 7.073, 12.675], [1.228, 3.154, 5.468], [1.102, 5.1, 11.758], [7.602, 1.926, 7.103], [0.953, 1.858, 6.429], [9.751, 7.974, 10.34], [5.069, 4.354, 5.912], [8.774, 5.742, 9.822], [5.148, 9.673, 10.657], [5.178, 4.499, 15.144], [2.431, 1.623, 7.038], [10.278, 2.245, 7.483], [9.443, 3.125, 12.642], [7.37, 2.666, 10.426], [3.51, 1.493, 8.231], [5.62, 2.829, 5.592], [5.017, 1.381, 7.697], [7.738, 7.086, 14.119], [4.875, 5.703, 14.093], [8.871, 6.285, 5.933], [3.443, 3.569, 12.355], [1.635, 9.538, 10.809], [7.275, 6.494, 6.274], [6.161, 6.659, 13.844], [8.522, 8.15, 11.412], [2.263, 4.556, 7.529], [8.531, 4.134, 7.858], [6.395, 1.433, 10.541], [10.399, 9.663, 6.795], [6.222, 5.468, 5.519], [3.064, 0.186, 9.04], [2.043, 8.748, 13.351], [7.186, 9.444, 6.855], [9.743, 2.898, 17.454], [4.441, 9.859, 23.2], [2.654, 0.298, 17.711], [0.945, 1.63, 17.863], [9.678, 2.212, 21.198], [7.938, 7.419, 23.154], [7.944, 9.862, 23.202], [6.189, 3.46, 22.782], [6.226, 4.406, 19.286], [7.94, 0.802, 21.677], [7.982, 5.746, 19.626], [6.339, 8.255, 17.461], [4.439, 2.166, 23.149], [0.941, 6.93, 17.598], [4.444, 6.046, 21.676], [9.691, -0.318, 21.388], [9.836, 0.302, 17.65], [4.438, 4.61, 23.208], [9.467, 8.247, 17.318], [2.684, 2.206, 21.197], [0.944, 4.606, 23.212], [9.686, 7.46, 21.197], [6.193, -0.317, 21.385], [7.398, 3.094, 16.344], [0.958, 5.663, 19.524], [8.539, 9.644, 12.048], [2.64, 4.343, 19.189], [8.006, 0.47, 19.502], [0.842, 8.397, 19.115], [6.193, 8.711, 22.774], [6.186, 2.21, 21.194], [7.903, 6.984, 17.943], [7.939, 4.611, 23.212], [9.671, 4.218, 19.212], [1.364, 1.703, 15.762], [0.934, 2.164, 23.153], [9.688, 3.461, 22.787], [6.206, 9.62, 19.102], [6.192, 4.93, 21.392], [6.328, 5.615, 17.685], [7.941, 6.05, 21.682], [4.41, 0.392, 19.613], [7.889, 8.6, 14.704], [2.694, 8.708, 22.775], [0.944, 6.044, 21.68], [8.057, 1.537, 17.581], [0.88, 3.166, 19.347], [2.7, 7.455, 21.19], [7.933, 2.168, 23.155], [4.448, 7.417, 23.148], [9.692, 4.934, 21.4], [2.679, 9.426, 19.189], [4.44, 0.797, 21.675], [9.69, 9.548, 19.231], [2.592, 5.483, 17.504], [0.66, 4.417, 15.682], [0.94, 0.406, 19.609], [0.949, 7.414, 23.147], [4.675, 3.214, 18.949], [2.692, 4.928, 21.39], [9.692, 8.713, 22.78], [7.946, 8.453, 19.373], [7.828, 3.231, 19.053], [0.942, 9.855, 23.206], [9.151, 4.317, 15.871], [4.276, 1.558, 17.853], [4.511, 8.472, 19.219], [2.689, -0.32, 21.386], [0.94, 0.796, 21.679], [2.69, 3.46, 22.782], [4.378, 5.661, 19.559], [6.193, 7.459, 21.19], [2.591, 3.793, 15.6], [1.426, 0.697, 13.897], [8.281, 6.091, 15.313], [9.574, 5.584, 17.648], [8.105, 0.522, 13.552], [4.483, 6.96, 17.537], [2.608, 2.897, 17.703], [0.93, 7.282, 15.706], [6.392, 1.597, 13.872], [9.178, 9.376, 15.859], [6.141, 0.664, 17.74], [4.864, 0.83, 11.344], [4.444, 2.15, 15.972], [2.662, 2.837, 13.636], [3.472, 10.474, 12.384], [8.978, 3.466, 14.144], [8.131, 0.457, 15.843], [3.68, 6.535, 14.885], [5.973, 2.804, 15.173], [1.955, 7.143, 14.239], [10.344, 10.07, 14.61], [2.694, 8.087, 17.574]]}, "run_times": ["melt and quench of 2 cells with the learned potential PET-MAD, 64 runs (166 atoms): 2,570 to 5,156 s each on 4 vCPUs (AMD EPYC, Intel Xeon).", "r²SCAN relaxation, 128 runs (166 atoms): 388 to 4,850 s each on 16 vCPUs (AMD EPYC, Intel Xeon).", "HSE06 single point, 4 runs (166 atoms): 879 to 1,239 s each on 16 vCPUs (AMD EPYC, Intel Xeon)."]}